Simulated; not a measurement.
{"series": "On fluorinated β-Ga₂O₃(010), with 11.6 F per nm², one Ga atom takes one dmae after another", "what_changes": "their number", "about": "These values are gathered from the members' own records, and the series may have further members that aren't given here. A pair of members is compared in the methods that have both. The methods disagree on it if two put it in opposite orders, each by more than any stated margin, and it's otherwise too close to tell if one is within that margin. Signs are counted likewise. A percentage is null where the mean size is within the margin. Agreement between methods doesn't show that they're right.", "quantities": [{"quantity": "the energy to take up the last ligand from its acid, in eV", "methods_and_checks": ["A model of a step in thermal atomic layer etching. Materials and reagents are varied systematically, so this pair needn't be a known or workable etch. Each value is the energy of its equation's right side less the left, so a large positive one is a very unfavourable step. What isn't in square brackets is a gas. Each gas is the one written molecule, though some would condense or form dimers, as those of Al and Ga do strongly. Plane-wave PAW DFT, with no zero-point terms. Learned potentials proposed the structures, r²SCAN+rVV10 converged them, and any other method is a single point on those. RPBE has no dispersion term, so can put a state that dispersion binds, as it does a large adsorbed molecule, far too high. This sort missed our check against the temperatures at which chlorosilanes and TiCl₄ begin to etch fluoride powders, which tests only an order. Over 17 cases, the energy of an atom's whole removal from one flat face in r²SCAN+rVV10 put 28 of 38 like pairs (74%) in the measured order, where the mark was 75% and chance gives 50%. Those cases rest on seven slabs, and no other ligand or sort of surface was tested. With two or more ligands on the atom, one search alone can miss a far lower form. "], "members": [{"member": "1", "note": "[surface] + Hdmae → [Ga with 1 dmae] + HF. dmae is 2-dimethylaminoethoxide. The whole face can rebuild to a lower form.", "r²SCAN+rVV10": -1.65, "HSE06-D3(BJ)": -1.62, "rev-vdW-DF2": -1.5, "RPBE": -0.43, "ωB97M-V": -1.7}, {"member": "2", "note": "[Ga with 1 dmae] + Hdmae → [Ga with 2 dmae] + HF. dmae is 2-dimethylaminoethoxide. By a learned potential, the surface with 2 dmae on its Ga atom and 2 F fewer is metastable by about 0.2 eV. The whole face can rebuild to a lower form.", "r²SCAN+rVV10": -0.65, "HSE06-D3(BJ)": -0.67, "rev-vdW-DF2": -0.53, "RPBE": 0.82, "ωB97M-V": -0.73}, {"member": "3", "note": "[Ga with 2 dmae] + Hdmae → [Ga with 3 dmae] + HF. dmae is 2-dimethylaminoethoxide. By a learned potential, the surface with 2 dmae on its Ga atom and 2 F fewer is metastable by about 0.2 eV. The whole face can rebuild to a lower form. Its own record lists a doubt.", "r²SCAN+rVV10": -0.34, "HSE06-D3(BJ)": -0.17, "rev-vdW-DF2": -0.16, "RPBE": 1.46, "ωB97M-V": -0.47}], "agreement": {"margin": 0.03, "all methods but RPBE": {"on_each_member's_sign": {"agree": 3, "disagree": 0}, "on_each_pair's_order": {"agree": 3, "disagree": 0}}, "all methods": {"on_each_member's_sign": {"agree": 1, "disagree": 2}, "on_each_pair's_order": {"agree": 3, "disagree": 0}}, "HSE06-D3(BJ) against r²SCAN+rVV10": {"on_each_member's_sign": {"agree": 3, "disagree": 0}, "on_each_pair's_order": {"agree": 3, "disagree": 0}, "mean_difference": 0.06, "mean_absolute_difference_as_percent_of_the_mean_size": 8.3, "mean_absolute_difference_in_changes_between_members_as_percent_of_their_mean_size": 14.5}, "rev-vdW-DF2 against r²SCAN+rVV10": {"on_each_member's_sign": {"agree": 3, "disagree": 0}, "on_each_pair's_order": {"agree": 3, "disagree": 0}, "mean_difference": 0.15, "mean_absolute_difference_as_percent_of_the_mean_size": 17.0, "mean_absolute_difference_in_changes_between_members_as_percent_of_their_mean_size": 4.6}, "ωB97M-V against r²SCAN+rVV10": {"on_each_member's_sign": {"agree": 3, "disagree": 0}, "on_each_pair's_order": {"agree": 3, "disagree": 0}, "mean_difference": -0.0867, "mean_absolute_difference_as_percent_of_the_mean_size": 9.8, "mean_absolute_difference_in_changes_between_members_as_percent_of_their_mean_size": 6.1}, "RPBE against r²SCAN+rVV10": {"on_each_member's_sign": {"agree": 1, "disagree": 2}, "on_each_pair's_order": {"agree": 3, "disagree": 0}, "mean_difference": 1.5, "mean_absolute_difference_as_percent_of_the_mean_size": 170.1, "mean_absolute_difference_in_changes_between_members_as_percent_of_their_mean_size": 44.3}}}, {"quantity": "the energy for the atom to leave with its ligands, in eV", "methods_and_checks": ["A model of a step in thermal atomic layer etching. Materials and reagents are varied systematically, so this pair needn't be a known or workable etch. Each value is the energy of its equation's right side less the left, so a large positive one is a very unfavourable step. What isn't in square brackets is a gas. Each gas is the one written molecule, though some would condense or form dimers, as those of Al and Ga do strongly. Plane-wave PAW DFT, with no zero-point terms. Learned potentials proposed the structures, r²SCAN+rVV10 converged them, and any other method is a single point on those. RPBE has no dispersion term, so can put a state that dispersion binds, as it does a large adsorbed molecule, far too high. This sort missed our check against the temperatures at which chlorosilanes and TiCl₄ begin to etch fluoride powders, which tests only an order. Over 17 cases, the energy of an atom's whole removal from one flat face in r²SCAN+rVV10 put 28 of 38 like pairs (74%) in the measured order, where the mark was 75% and chance gives 50%. Those cases rest on seven slabs, and no other ligand or sort of surface was tested. With two or more ligands on the atom, one search alone can miss a far lower form. "], "members": [{"member": "1", "note": "[Ga with 1 dmae] → [vacancy] + GaF₂(dmae). In r²SCAN+rVV10 the vacancy can heal by 1.2 eV. The whole face can rebuild to a lower form.", "r²SCAN+rVV10": 5.53, "HSE06-D3(BJ)": 4.95, "rev-vdW-DF2": 4.53, "RPBE": 2.0, "ωB97M-V": 5.54}, {"member": "2", "note": "[Ga with 2 dmae] → [vacancy] + GaF(dmae)₂. By a learned potential, the surface with 2 dmae on its Ga atom and 2 F fewer is metastable by about 0.2 eV. In r²SCAN+rVV10 the vacancy can heal by 1.2 eV. The whole face can rebuild to a lower form.", "r²SCAN+rVV10": 5.82, "HSE06-D3(BJ)": 5.36, "rev-vdW-DF2": 4.79, "RPBE": 1.39, "ωB97M-V": 5.92}, {"member": "3", "note": "[Ga with 3 dmae] → [vacancy] + Ga(dmae)₃. By a learned potential, the surface with 3 dmae on its Ga atom and 3 F fewer is metastable by about 0.2 eV. In r²SCAN+rVV10 the vacancy can heal by 1.2 eV. The whole face can rebuild to a lower form. Its own record lists a doubt.", "r²SCAN+rVV10": 6.83, "HSE06-D3(BJ)": 6.14, "rev-vdW-DF2": 5.56, "RPBE": 0.88, "ωB97M-V": 7.0}], "agreement": {"margin": 0.03, "all methods but RPBE": {"on_each_member's_sign": {"agree": 3, "disagree": 0}, "on_each_pair's_order": {"agree": 3, "disagree": 0}}, "all methods": {"on_each_member's_sign": {"agree": 3, "disagree": 0}, "on_each_pair's_order": {"agree": 0, "disagree": 3}}, "HSE06-D3(BJ) against r²SCAN+rVV10": {"on_each_member's_sign": {"agree": 3, "disagree": 0}, "on_each_pair's_order": {"agree": 3, "disagree": 0}, "mean_difference": -0.577, "mean_absolute_difference_as_percent_of_the_mean_size": 9.5, "mean_absolute_difference_in_changes_between_members_as_percent_of_their_mean_size": 17.7}, "rev-vdW-DF2 against r²SCAN+rVV10": {"on_each_member's_sign": {"agree": 3, "disagree": 0}, "on_each_pair's_order": {"agree": 3, "disagree": 0}, "mean_difference": -1.1, "mean_absolute_difference_as_percent_of_the_mean_size": 18.2, "mean_absolute_difference_in_changes_between_members_as_percent_of_their_mean_size": 20.8}, "ωB97M-V against r²SCAN+rVV10": {"on_each_member's_sign": {"agree": 3, "disagree": 0}, "on_each_pair's_order": {"agree": 3, "disagree": 0}, "mean_difference": 0.0933, "mean_absolute_difference_as_percent_of_the_mean_size": 1.5, "mean_absolute_difference_in_changes_between_members_as_percent_of_their_mean_size": 12.3}, "RPBE against r²SCAN+rVV10": {"on_each_member's_sign": {"agree": 3, "disagree": 0}, "on_each_pair's_order": {"agree": 0, "disagree": 3}, "mean_difference": -4.64, "mean_absolute_difference_as_percent_of_the_mean_size": 76.5, "mean_absolute_difference_in_changes_between_members_as_percent_of_their_mean_size": 186.2}}}, {"quantity": "the energy of the whole removal from this site, in eV", "methods_and_checks": ["A model of a step in thermal atomic layer etching. Materials and reagents are varied systematically, so this pair needn't be a known or workable etch. Each value is the energy of its equation's right side less the left, so a large positive one is a very unfavourable step. What isn't in square brackets is a gas. Each gas is the one written molecule, though some would condense or form dimers, as those of Al and Ga do strongly. Plane-wave PAW DFT, with no zero-point terms. Learned potentials proposed the structures, r²SCAN+rVV10 converged them, and any other method is a single point on those. RPBE has no dispersion term, so can put a state that dispersion binds, as it does a large adsorbed molecule, far too high. This sort missed our check against the temperatures at which chlorosilanes and TiCl₄ begin to etch fluoride powders, which tests only an order. Over 17 cases, the energy of an atom's whole removal from one flat face in r²SCAN+rVV10 put 28 of 38 like pairs (74%) in the measured order, where the mark was 75% and chance gives 50%. Those cases rest on seven slabs, and no other ligand or sort of surface was tested. With two or more ligands on the atom, one search alone can miss a far lower form. "], "members": [{"member": "1", "note": "[surface] + Hdmae → [vacancy] + GaF₂(dmae) + HF. In r²SCAN+rVV10 the vacancy can heal by 1.2 eV. The whole face can rebuild to a lower form.", "r²SCAN+rVV10": 3.87, "HSE06-D3(BJ)": 3.33, "rev-vdW-DF2": 3.03, "RPBE": 1.57, "ωB97M-V": 3.84}, {"member": "2", "note": "[surface] + 2 Hdmae → [vacancy] + GaF(dmae)₂ + 2 HF. In r²SCAN+rVV10 the vacancy can heal by 1.2 eV. The whole face can rebuild to a lower form.", "r²SCAN+rVV10": 3.52, "HSE06-D3(BJ)": 3.07, "rev-vdW-DF2": 2.76, "RPBE": 1.78, "ωB97M-V": 3.49}, {"member": "3", "note": "[surface] + 3 Hdmae → [vacancy] + Ga(dmae)₃ + 3 HF. In r²SCAN+rVV10 the vacancy can heal by 1.2 eV. The whole face can rebuild to a lower form. Its own record lists a doubt.", "r²SCAN+rVV10": 4.18, "HSE06-D3(BJ)": 3.68, "rev-vdW-DF2": 3.37, "RPBE": 2.73, "ωB97M-V": 4.09}], "agreement": {"margin": 0.03, "all methods but RPBE": {"on_each_member's_sign": {"agree": 3, "disagree": 0}, "on_each_pair's_order": {"agree": 3, "disagree": 0}}, "all methods": {"on_each_member's_sign": {"agree": 3, "disagree": 0}, "on_each_pair's_order": {"agree": 2, "disagree": 1}}, "HSE06-D3(BJ) against r²SCAN+rVV10": {"on_each_member's_sign": {"agree": 3, "disagree": 0}, "on_each_pair's_order": {"agree": 3, "disagree": 0}, "mean_difference": -0.497, "mean_absolute_difference_as_percent_of_the_mean_size": 12.9, "mean_absolute_difference_in_changes_between_members_as_percent_of_their_mean_size": 13.6}, "rev-vdW-DF2 against r²SCAN+rVV10": {"on_each_member's_sign": {"agree": 3, "disagree": 0}, "on_each_pair's_order": {"agree": 3, "disagree": 0}, "mean_difference": -0.803, "mean_absolute_difference_as_percent_of_the_mean_size": 20.8, "mean_absolute_difference_in_changes_between_members_as_percent_of_their_mean_size": 12.1}, "ωB97M-V against r²SCAN+rVV10": {"on_each_member's_sign": {"agree": 3, "disagree": 0}, "on_each_pair's_order": {"agree": 3, "disagree": 0}, "mean_difference": -0.05, "mean_absolute_difference_as_percent_of_the_mean_size": 1.3, "mean_absolute_difference_in_changes_between_members_as_percent_of_their_mean_size": 9.1}, "RPBE against r²SCAN+rVV10": {"on_each_member's_sign": {"agree": 3, "disagree": 0}, "on_each_pair's_order": {"agree": 2, "disagree": 1}, "mean_difference": -1.83, "mean_absolute_difference_as_percent_of_the_mean_size": 47.5, "mean_absolute_difference_in_changes_between_members_as_percent_of_their_mean_size": 128.8}}}]}